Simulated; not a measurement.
{"material": "amorphous SiO₂/largely crystalline HfO₂ with an oxide layer of 50% Li and 50% P", "family": "dipole layers between amorphous silica and largely crystalline hafnia", "design": {"dopant": "Li", "codopant": "P", "share": 50}, "added_cations_1e14_per_cm2": {"Li": 3.63, "P": 3.63}, "method": "Learned potentials made this structure. NEP89 quenched the two films, and PET-MAD relaxed them, and then, with every mass set to 25 u, melted the middle of the stack at 5000 K, held it at 3200 K for 4.5 ps, cooled it to 1400 K in 9 ps and then to 100 K, and relaxed it. r²SCAN at 500 eV (PAW, Γ point, dipole correction) then relaxed it for up to 12 steps, towards 0.12 eV/Å. Atoms tagged 0 stayed where the potentials put them, and those tagged 2 moved as one body. The undoped stacks' and crystalline oxides' values were calculated beforehand in the DFT code, with the same PAW files. A threshold shift is the vacuum step of a blank, which is the same stack with a layer of HfO₂, less this stack's. In trials with P alone, no chain of bonds joined the silica to the hafnia in 3 of 16 cells. The shift of such a cell is that of two separate faces with the oxide between them, and not of a bonded gate stack.", "check_against_measurements": "This method missed its check: for six elements, differences between mean shifts were 0.32 V off, where 0.25 was allowed and predicting no change gives 0.44. That supports a large change's direction, and not its size. The other quantities are unchecked. No measured shift was compared for Li. No measured shift was compared for P.", "limits": "There is no silicon channel, gate metal or fixed charge, and the layer was put at the interface by hand. The potentials have no explicit long-range electrostatics. PET-MAD's energies favour large dipoles more than r²SCAN's do, so it probably exaggerates differences between layers. The slab's free faces can set its gap. The melt's height is fixed by an assumed volume for each oxide, which the added thickness mostly repeats.", "note": "This is one small glass. Its step scatters from glass to glass by 0.6 to 1.2 V, depending on the layer, so only the mean of many is a prediction. A state's shares are as the DFT code divides it among the atoms, and another division would give other shares.", "zero_of_the_shifts": "The blank only adds HfO₂ to HfO₂, which should shift nothing, yet its vacuum step lies 0.26 ± 0.05 V from that of the stack with no layer, for an unknown cause. So the zero of these shifts is unsure by about that much, and those from the blank were mostly more negative than the measured ones.", "threshold_shift_of_all_cells_V": {"mean": -0.717, "standard_error": 0.1, "cells": 127, "mean_from_the_stack_with_no_layer": -0.445}, "r2SCAN": {"vacuum_step_hafnia_less_silica_eV": -0.401, "slab_gap_eV": 4.54, "highest_filled_state_shares": {"Si": 0.0, "O": 0.95, "Hf": 0.05, "P": 0.0, "Li": 0.0}, "lowest_empty_state_shares": {"Si": 0.27, "O": 0.65, "Hf": 0.08, "P": 0.0, "Li": 0.0}, "threshold_shift_V": -1.383, "largest_force_left_eV_per_angstrom": 0.105, "dopants": {"Li": {"effective_coordination_number": 3.11, "oxygen_bond_angstrom": 1.905, "share_of_its_oxygens_on_Si": 0.08, "share_of_its_oxygens_on_Hf": 0.77}, "P": {"effective_coordination_number": 3.88, "oxygen_bond_angstrom": 1.537, "share_of_its_oxygens_on_Si": 0.07, "share_of_its_oxygens_on_Hf": 0.67}}, "Si_O_Si_bridges": 47, "oxygens_on_one_Si": 2, "O_O_bonds": 0}, "structure_from_the_learned_potentials": {"cell_angstrom": [10.5, 10.5, 29.0], "elements": "Si Si Si O O Si O Si O O O O O Si O Si O Si O O O Si O O Si O O O O O Si Si Si O Si Si O Si O O O O Si O Si O O O O O Si Si O O O Si Si O O O Si O O Si O O O O O O O O O O Hf O Hf Hf Hf O O Hf O O O O O O Hf Hf O Hf Hf O O Hf Hf O O Hf Hf Hf O O O Hf O Hf O Hf Hf O O O O O Hf O O Hf O O O O O O O O O O Hf O O O O O Hf O O Hf O O O Hf O P O O O Li Li O O O O Li P O O P Li O P O", "tags": "01111111100001010101110111110010001100111110011111000000000100001001011121112222112112211221212212122121211122121112112211112121121122212122222111111111111111111111", "positions_angstrom": [[6.223, 4.49, 6.53], [6.151, 4.33, 9.644], [8.514, 2.538, 10.452], [3.92, 2.544, 12.432], [8.992, 7.301, 13.011], [1.524, 5.564, 10.643], [1.004, 4.971, 9.249], [10.47, 7.331, 12.379], [0.388, 5.901, 11.774], [4.187, 0.811, 5.88], [7.568, 8.087, 5.982], [6.368, 3.982, 8.058], [7.666, 4.291, 5.782], [4.865, 6.645, 13.301], [9.73, 7.758, 7.463], [4.684, 1.166, 12.028], [4.166, 2.169, 8.074], [7.458, 0.48, 12.096], [9.373, 4.705, 7.717], [7.003, 10.413, 10.66], [4.271, 10.181, 12.597], [3.945, 8.889, 11.643], [4.89, 8.663, 6.335], [10.257, 0.861, 17.669], [7.645, 8.027, 12.457], [6.093, 5.907, 9.976], [7.61, 7.812, 10.848], [6.187, 1.331, 12.612], [3.679, 10.112, 8.173], [10.27, 10.38, 7.19], [7.514, 0.191, 9.166], [9.988, 9.17, 8.204], [6.169, 7.696, 6.79], [6.127, 0.39, 8.355], [6.287, 7.5, 9.958], [4.005, 4.026, 11.741], [9.416, 6.224, 5.433], [9.2, 7.764, 5.928], [9.851, 3.358, 10.139], [2.54, 4.578, 11.389], [3.731, 7.629, 12.644], [0.153, 8.418, 11.193], [1.475, 8.467, 10.227], [8.571, 9.499, 8.881], [10.389, 3.931, 8.729], [5.059, 8.374, 10.583], [8.315, 1.592, 9.144], [7.308, 3.606, 10.52], [2.151, 6.992, 10.178], [7.769, 9.604, 12.908], [9.216, 4.729, 6.087], [3.746, 9.859, 6.553], [6.428, 7.874, 8.414], [5.076, 3.48, 5.925], [2.205, 9.547, 6.013], [0.645, 10.102, 5.857], [0.906, 2.618, 6.188], [0.977, 9.071, 8.824], [0.717, 1.18, 5.385], [4.775, 3.822, 10.33], [3.995, 2.358, 6.454], [5.842, 6.102, 6.492], [2.51, 2.918, 6.062], [4.596, 0.791, 8.836], [4.494, 0.979, 10.419], [0.59, 2.769, 7.808], [10.373, 3.712, 5.511], [2.606, 9.38, 10.894], [10.183, 8.895, 5.162], [6.337, 7.256, 12.984], [1.809, 0.412, 15.991], [4.701, 5.116, 12.758], [9.779, 4.62, 22.016], [4.179, 10.086, 16.215], [4.211, 4.629, 18.432], [4.589, 8.407, 19.917], [1.03, 0.485, 22.309], [6.279, 8.394, 23.406], [2.775, 3.147, 23.408], [6.279, 9.867, 22.017], [4.925, 2.953, 19.317], [9.695, 1.811, 19.678], [6.278, 1.895, 21.823], [1.08, 1.076, 20.104], [4.492, 0.588, 20.175], [4.527, 1.85, 23.781], [1.029, 1.855, 23.781], [8.086, 5.912, 20.227], [6.418, 1.607, 19.665], [9.779, 3.149, 23.408], [2.78, 9.87, 22.022], [9.291, 6.034, 15.994], [6.276, 3.146, 23.408], [8.144, 1.97, 17.946], [1.029, 7.103, 23.782], [9.782, 8.398, 23.41], [4.534, 9.735, 18.355], [2.779, 1.898, 21.823], [6.189, 0.235, 18.245], [4.529, 0.483, 22.308], [4.526, 5.732, 22.301], [5.819, 6.434, 16.453], [6.282, 7.144, 21.819], [4.434, 5.862, 20.161], [8.025, 1.851, 23.779], [0.955, 9.482, 17.268], [5.603, 8.036, 17.636], [2.925, 1.944, 19.695], [8.03, 7.1, 23.775], [1.028, 5.737, 22.305], [6.235, 7.197, 19.664], [1.025, 4.297, 23.835], [7.572, 6.827, 15.676], [2.482, 3.644, 18.882], [9.222, 2.191, 15.713], [4.527, 4.292, 23.829], [8.274, 4.473, 18.792], [4.875, 4.657, 16.549], [9.785, 1.9, 21.824], [2.78, 8.396, 23.408], [9.534, 6.147, 17.983], [7.767, 3.121, 20.07], [2.188, 8.212, 15.753], [8.15, 0.581, 20.246], [8.027, 4.293, 23.83], [2.942, 6.175, 18.066], [9.781, 9.87, 22.021], [7.825, 8.295, 19.332], [9.165, 4.437, 14.57], [6.278, 4.617, 22.016], [2.814, 7.275, 19.647], [0.994, 6.351, 20.119], [4.53, 7.098, 23.775], [2.778, 7.147, 21.821], [9.79, 7.149, 21.822], [10.439, 8.887, 18.81], [8.028, 5.732, 22.304], [2.51, 8.954, 18.413], [2.776, 4.62, 22.02], [8.029, 0.482, 22.308], [4.531, 9.54, 23.833], [8.027, 9.542, 23.834], [1.031, 9.546, 23.838], [9.611, 7.371, 19.674], [4.653, 6.886, 14.868], [1.009, 7.545, 15.108], [0.772, 6.05, 15.23], [8.346, 10.38, 16.372], [6.369, 5.597, 18.361], [5.131, 3.211, 15.324], [1.055, 4.86, 18.788], [8.623, 1.595, 11.791], [10.304, 8.159, 15.92], [8.202, 4.304, 16.697], [10.089, 3.649, 19.027], [3.842, 8.684, 15.018], [8.917, 1.136, 16.896], [0.952, 7.897, 13.586], [3.743, 2.034, 15.561], [3.255, 0.842, 16.281], [7.438, 9.375, 17.739], [6.97, 3.052, 14.856], [8.295, 3.457, 15.351], [3.266, 1.013, 17.883]]}, "structure_after_r2SCAN": {"cell_angstrom": [10.5, 10.5, 29.0], "elements": "Si Si Si O O Si O Si O O O O O Si O Si O Si O O O Si O O Si O O O O O Si Si Si O Si Si O Si O O O O Si O Si O O O O O Si Si O O O Si Si O O O Si O O Si O O O O O O O O O O Hf O Hf Hf Hf O O Hf O O O O O O Hf Hf O Hf Hf O O Hf Hf O O Hf Hf Hf O O O Hf O Hf O Hf Hf O O O O O Hf O O Hf O O O O O O O O O O Hf O O O O O Hf O O Hf O O O Hf O P O O O Li Li O O O O Li P O O P Li O P O", "tags": "01111111100001010101110111110010001100111110011111000000000100001001011121112222112112211221212212122121211122121112112211112121121122212122222111111111111111111111", "positions_angstrom": [[6.223, 4.49, 6.53], [6.138, 4.312, 9.642], [8.508, 2.529, 10.447], [3.897, 2.543, 12.421], [8.932, 7.264, 12.982], [1.504, 5.547, 10.633], [1.024, 4.954, 9.224], [10.427, 7.243, 12.413], [0.306, 5.848, 11.701], [4.187, 0.811, 5.88], [7.568, 8.087, 5.982], [6.368, 3.982, 8.058], [7.666, 4.291, 5.782], [4.886, 6.575, 13.348], [9.73, 7.758, 7.463], [4.672, 1.169, 12.009], [4.166, 2.169, 8.074], [7.441, 0.483, 12.084], [9.373, 4.705, 7.717], [6.988, 10.4, 10.652], [4.301, 10.186, 12.582], [3.94, 8.855, 11.712], [4.89, 8.663, 6.335], [10.114, 0.107, 17.89], [7.603, 8.034, 12.479], [6.086, 5.886, 9.949], [7.544, 7.809, 10.871], [6.181, 1.374, 12.549], [3.679, 10.112, 8.173], [10.27, 10.38, 7.19], [7.509, 0.188, 9.166], [9.988, 9.17, 8.204], [6.169, 7.696, 6.79], [6.127, 0.39, 8.355], [6.248, 7.479, 9.958], [3.998, 4.014, 11.706], [9.416, 6.224, 5.433], [9.2, 7.764, 5.928], [9.841, 3.357, 10.129], [2.528, 4.581, 11.391], [3.748, 7.638, 12.788], [0.206, 8.409, 11.312], [1.466, 8.465, 10.259], [8.571, 9.499, 8.881], [10.389, 3.931, 8.729], [4.995, 8.292, 10.608], [8.312, 1.587, 9.137], [7.292, 3.585, 10.516], [2.123, 6.983, 10.188], [7.743, 9.616, 12.91], [9.216, 4.729, 6.087], [3.746, 9.859, 6.553], [6.428, 7.874, 8.414], [5.076, 3.48, 5.925], [2.205, 9.547, 6.013], [0.645, 10.102, 5.857], [0.906, 2.618, 6.188], [0.977, 9.071, 8.824], [0.717, 1.18, 5.385], [4.748, 3.794, 10.287], [3.995, 2.358, 6.454], [5.842, 6.102, 6.492], [2.51, 2.918, 6.062], [4.596, 0.791, 8.836], [4.47, 0.99, 10.405], [0.59, 2.769, 7.808], [10.373, 3.712, 5.511], [2.612, 9.35, 10.936], [10.183, 8.895, 5.162], [6.316, 7.296, 13.092], [1.658, -0.321, 16.179], [4.762, 5.12, 12.633], [9.642, 3.869, 22.221], [4.028, 9.39, 16.426], [4.104, 3.911, 18.592], [4.449, 7.664, 20.114], [0.892, -0.266, 22.514], [6.141, 7.643, 23.611], [2.637, 2.396, 23.613], [6.141, 9.116, 22.222], [4.827, 2.207, 19.407], [9.544, 1.083, 19.894], [6.141, 1.144, 22.028], [0.942, 0.347, 20.3], [4.339, -0.138, 20.378], [4.389, 1.099, 23.986], [0.891, 1.104, 23.986], [7.942, 5.154, 20.419], [6.272, 0.86, 19.875], [9.641, 2.398, 23.613], [2.642, 9.119, 22.227], [9.154, 5.286, 16.151], [6.138, 2.395, 23.613], [7.993, 1.215, 18.137], [0.891, 6.352, 23.987], [9.644, 7.647, 23.615], [4.383, 9.006, 18.57], [2.642, 1.147, 22.028], [6.051, -0.526, 18.47], [4.391, -0.268, 22.513], [4.389, 4.981, 22.506], [5.643, 5.788, 16.57], [6.144, 6.393, 22.024], [4.312, 5.102, 20.348], [7.887, 1.1, 23.984], [0.809, 8.742, 17.479], [5.467, 7.326, 17.824], [2.775, 1.222, 19.905], [7.892, 6.35, 23.98], [0.89, 4.986, 22.51], [6.097, 6.451, 19.854], [0.887, 3.546, 24.04], [7.431, 6.024, 15.799], [2.378, 2.941, 19.124], [9.109, 1.42, 15.924], [4.39, 3.541, 24.034], [8.118, 3.726, 18.978], [4.701, 4.037, 16.656], [9.647, 1.149, 22.029], [2.642, 7.645, 23.613], [9.393, 5.409, 18.145], [7.633, 2.377, 20.264], [1.988, 7.445, 15.97], [8.012, -0.163, 20.448], [7.889, 3.542, 24.035], [2.834, 5.462, 18.25], [9.644, 9.119, 22.226], [7.69, 7.54, 19.549], [9.03, 3.65, 14.752], [6.14, 3.866, 22.221], [2.68, 6.523, 19.849], [0.859, 5.597, 20.31], [4.392, 6.348, 23.98], [2.64, 6.396, 22.026], [9.652, 6.398, 22.027], [10.278, 8.103, 18.976], [7.89, 4.981, 22.508], [2.356, 8.211, 18.627], [2.638, 3.869, 22.224], [7.891, -0.269, 22.513], [4.393, 8.789, 24.038], [7.89, 8.791, 24.039], [0.893, 8.795, 24.043], [9.469, 6.596, 19.87], [4.645, 6.493, 14.928], [0.793, 6.934, 15.211], [0.511, 5.447, 15.134], [8.215, 9.617, 16.588], [6.231, 4.887, 18.495], [5.001, 2.488, 15.59], [0.911, 4.089, 19.008], [8.626, 1.572, 11.771], [10.104, 7.484, 16.071], [8.103, 3.544, 16.89], [9.939, 2.913, 19.22], [3.589, 8.052, 15.241], [8.778, 0.376, 17.108], [0.854, 7.513, 13.756], [3.575, 1.337, 15.801], [3.09, 0.132, 16.501], [7.295, 8.637, 17.97], [6.847, 2.256, 15.108], [8.179, 2.681, 15.566], [3.078, 0.279, 18.098]]}, "run_times": ["melt and quench of 2 cells with the learned potential PET-MAD, 64 runs (164 atoms): 2,331 to 5,961 s each on 4 vCPUs (AMD EPYC, Intel Xeon).", "r²SCAN relaxation, 128 runs (164 atoms): 110 to 1,378 s each on 16 vCPUs (AMD EPYC, Intel Xeon).", "HSE06 single point, 4 runs (164 atoms): 411 to 694 s each on 16 vCPUs (AMD EPYC, Intel Xeon)."]}